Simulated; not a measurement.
{"formula": "InSnO2", "space_group": "R-3m", "property": "orbital make-up of the electronic states", "method": {"name": "r²SCAN, with Löwdin's projections of the states", "program": "our DFT code", "known_error": "In our tests on 61 crystals, our DFT code and VASP agreed within 0.05 eV on a centre and 1 point on a share nine times in ten, but another choice of orbitals often changes a share by 10 to 60% of itself, and typically moves a centre by 0.1 eV, or by 0.3 for an early metal's d and 0.7 for a metal's p."}, "notes": ["Our DFT code projects the states on free atoms' orbitals, made orthogonal by Löwdin's method, and our own script averages over energy, so counts and shares are approximate.", "A shell's centre is the mean energy of the middle 80% of its filled states, over all its element's atoms, and its marks are the means around their 10% and 90% points. Its count includes its share of the bonds, so a formally empty shell has one too.", "What a shell has below the lowest energy that is counted, as in the 2s bands of N, O and F, is left out, so its count can be short.", "Energies are from the Fermi level, and states are counted down to −12 eV, or −17 for In 5s and Sn 5s. A shell may have gaps between its marks, so its centre is a mean and needn't be a level. Weight in a distant band can pull a mark far out, and the centre too.", "Densities of states are of both spins, and are converged to about 5%, except beside narrow peaks and in dips. Those at the Fermi level are averaged over about 0.1 eV, so beside a steep edge they take in its tail.", "The rest of the states lies in shells that aren't named, such as most elements' outer s, or in no orbital, as between the atoms.", "These states are calculated without spin–orbit coupling, which would split In 5p and Sn 5p."], "structure": {"cell": {"a": 3.279, "c": 20.344}, "sites": [["In", "3a", 0, 0, 0], ["Sn", "3b", 0, 0, 0.5], ["O", "6c", 0, 0, 0.3873]], "relaxed_in": "r²SCAN", "starting_structure": "a calculated one from the Alexandria database"}, "values": {"filled_shells": {"In 5s": {"electrons_per_atom": 0.6, "centre_eV": -6.74, "lower_mark_eV": -7.3, "upper_mark_eV": -5.0}, "In 5p": {"electrons_per_atom": 0.7, "centre_eV": -4.99, "lower_mark_eV": -6.9, "upper_mark_eV": -3.3}, "Sn 5s": {"electrons_per_atom": 1.5, "centre_eV": -6.3, "lower_mark_eV": -9.4, "upper_mark_eV": -1.0}, "Sn 5p": {"electrons_per_atom": 1.8, "centre_eV": -3.77, "lower_mark_eV": -7.8, "upper_mark_eV": -0.8}, "O 2p": {"electrons_per_atom": 4.9, "centre_eV": -4.32, "lower_mark_eV": -6.9, "upper_mark_eV": -2.5}}, "states_at_the_fermi_level_per_eV_per_atom": 0.12, "mean_states_per_eV_per_atom_in_ranges_from_the_fermi_level": {"−1.5 to 0 eV": 0.15, "−0.3 to 0 eV": 0.12, "0 to 0.3 eV": 0.12, "0 to 1.5 eV": 0.13}, "shares_at_the_fermi_level_percent": {"Sn 5p": 52, "Sn 5s": 25, "O 2p": 14, "In 5s": 3, "In 5p": 1, "the rest": 5}, "states_at_the_fermi_level_per_eV_per_atom_of_its_element": {"In 5s": 0.013, "In 5p": 0.007, "Sn 5s": 0.12, "Sn 5p": 0.24, "O 2p": 0.033}}, "ground_state": {"method": "r²SCAN", "program": "our DFT code", "energy_above_hull_meV_per_atom": 107, "magnetic_order": "none"}, "notes_on_the_results": {"notes": ["Within 1.5 eV of the Fermi level the density of states, per eV and atom and averaged over about 0.1 eV, is highest (0.21) at −1.25 eV. Within 1.5 eV of the Fermi level it is lowest (0.12) at the lower end of that range."]}, "run_times": {"this_property": ["Our DFT code, r²SCAN single point with density of states (4 atoms, 13×13×13 k-mesh, 23×23×23 k-mesh for the density of states): 15 s on 16 vCPUs (Intel Xeon)."]}}